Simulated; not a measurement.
{"formula": "C16H13FO3S", "space_group": "P-1", "property": "Bader charges", "method": {"name": "r²SCAN+rVV10, with Bader's analysis of the density", "program": "our DFT code", "known_error": "In our tests on over 100 crystals, our DFT code's and VASP's mean charges of an element differed by 0.01 e in the median, and by about 0.3 e at most, in perchlorates, where our DFT code's match a calculation with all the electrons."}, "notes": ["Sites are numbered by element in the order of the structure's list, and are given only where an element's atoms differ by 0.05 e or more.", "A Bader charge is not an oxidation state: in a salt it's usually smaller, and in an alloy it also counts how the atoms share the space.", "Our own script averages the atoms' charges, and gives any maximum of the density on a bond between two like atoms of a non-metal or metalloid to those atoms.", "The remaining notes are on the crystal's structure and ground state.", "In a crystal of molecules, the gap in r²SCAN+rVV10 was typically 35 to 45% narrower than by G₀W₀ in our tests."], "caution": "The crystal's structure or ground state is in some doubt; see the notes after the results.", "values": {"mean_charges_e": {"C": 0.06, "H": 0.07, "O": -1.3, "S": 2.71, "F": -0.69}, "charges_of_unlike_sites_e": {"C1": -0.03, "C2": -0.03, "C3": 0.01, "C4": -0.03, "C5": -0.03, "C6": -0.23, "C7": 0.04, "C8": 0.0, "C9": 0.44, "C10": 0.02, "C11": 0.5, "C12": -0.02, "C13": 0.01, "C14": -0.18, "C15": 0.46, "C16": 0.03, "H1": 0.06, "H2": 0.06, "H3": 0.05, "H4": 0.11, "H5": 0.07, "H6": 0.02, "H7": 0.13, "H8": 0.09, "H9": 0.07, "H10": 0.07, "H11": 0.04, "H12": 0.06, "H13": 0.11, "O1": -1.15, "O2": -1.38, "O3": -1.38}, "mean_basin_volumes_Å3": {"C": 10.2, "H": 6.6, "O": 17.2, "S": 6.7, "F": 16.4}}, "structure": {"cell": {"a": 7.223, "b": 9.34, "c": 10.127, "alpha": 85.48, "beta": 76.45, "gamma": 82.39}, "sites": [["C", "2i", 0.0209, 0.0484, 0.3159], ["C", "2i", 0.0313, 0.1504, 0.8583], ["C", "2i", 0.1367, 0.9153, 0.1099], ["C", "2i", 0.1465, 0.0182, 0.6516], ["C", "2i", 0.1605, 0.0149, 0.199], ["C", "2i", 0.1692, 0.1175, 0.7403], ["C", "2i", 0.1913, 0.6268, 0.3766], ["C", "2i", 0.2208, 0.5362, 0.8465], ["C", "2i", 0.2266, 0.5511, 0.4925], ["C", "2i", 0.2266, 0.5481, 0.2607], ["C", "2i", 0.2488, 0.498, 0.7043], ["C", "2i", 0.2867, 0.8794, -0.016], ["C", "2i", 0.2967, 0.4041, 0.498], ["C", "2i", 0.3114, 0.3729, 0.6369], ["C", "2i", 0.2939, 0.4017, 0.2664], ["C", "2i", 0.3329, 0.3252, 0.3812], ["H", "2i", 0.0415, 0.1278, 0.382], ["H", "2i", 0.058, 0.2242, 0.9275], ["H", "2i", 0.071, 0.5798, 0.8849], ["H", "2i", 0.1419, 0.7414, 0.3752], ["H", "2i", 0.2052, 0.5996, 0.165], ["H", "2i", 0.2213, 0.8585, 0.9016], ["H", "2i", 0.2582, 0.9913, 0.5622], ["H", "2i", 0.2598, 0.4423, 0.9092], ["H", "2i", 0.29, 0.0677, 0.175], ["H", "2i", 0.3092, 0.6206, 0.8526], ["H", "2i", 0.374, 0.9677, 0.9503], ["H", "2i", 0.383, 0.7839, 0.0038], ["H", "2i", 0.3896, 0.2118, 0.3794], ["O", "2i", 0.1991, 0.6071, 0.6176], ["O", "2i", 0.4243, 0.2227, 0.8353], ["O", "2i", 0.4792, 0.8727, 0.3977], ["S", "2i", 0.3797, 0.2036, 0.7065], ["F", "2i", 0.3253, 0.3308, 0.1499]], "relaxed_in": "r²SCAN+rVV10", "starting_structure": "a measured one from the Crystallography Open Database"}, "ground_state": {"method": "r²SCAN+rVV10", "program": "our DFT code", "energy_above_hull_meV_per_atom": 232, "magnetic_order": "none"}, "notes_on_the_results": {"notes": ["The remaining notes are on the crystal's structure and ground state.", "The crystal's relaxation moved far from the starting structure.", "Its volume ends 7% smaller and its cell's c ends 10% shorter than in the measured structure from which it began. The calculation leaves out thermal and zero-point expansion."]}, "run_times": {"this_property": ["Our DFT code, r²SCAN+rVV10 single point with Bader charges (68 atoms, 60 k-points): 50 s on 16 vCPUs (Intel Xeon)."]}}